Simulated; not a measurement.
{"formula": "BaIn2Bi2", "space_group": "P6_3/mmc", "property": "orbital make-up of the electronic states", "method": {"name": "r²SCAN+rVV10, with Löwdin's projections of the states", "program": "our DFT code", "known_error": "In our tests on 61 crystals, our DFT code and VASP agreed within 0.05 eV on a centre and 1 point on a share nine times in ten, but another choice of orbitals often changes a share by 10 to 60% of itself, and typically moves a centre by 0.1 eV, or by 0.3 for an early metal's d and 0.7 for a metal's p."}, "notes": ["Our DFT code projects the states on free atoms' orbitals, made orthogonal by Löwdin's method, and our own script averages over energy, so counts and shares are approximate.", "A shell's centre is the mean energy of the middle 80% of its filled states, over all its element's atoms, and its marks are the means around their 10% and 90% points. Its count includes its share of the bonds, so a formally empty shell has one too.", "Energies are from the Fermi level, and states are counted down to −17 eV. A shell may have gaps between its marks, so its centre is a mean and needn't be a level. Weight in a distant band can pull a mark far out, and the centre too.", "Densities of states are of both spins, and are converged to about 5%, except beside narrow peaks and in dips. Those at the Fermi level are averaged over about 0.1 eV, so beside a steep edge they take in its tail.", "The rest of the states lies in shells that aren't named, such as most elements' outer s, or in no orbital, as between the atoms. Most metals' empty p shells aren't projected on, so their neighbours' counts and shares take in part of that weight.", "The empty d shell of Ba is projected on for the shares, and not for the counts.", "The d shell of Ba is wide enough to take in part of the neighbours' states, so its weight at the Fermi level can be too high.", "These states are calculated without spin–orbit coupling, which would split Ba 5p, Bi 6p and In 5p.", "The remaining notes are on the crystal's structure and ground state.", "The ground state's two gaps alone don't show whether spin–orbit coupling has inverted the bands."], "caution": "The crystal's structure or ground state is in some doubt; see the notes after the results.", "structure": {"cell": {"a": 4.725, "c": 19.336}, "sites": [["Ba", "2a", 0, 0, 0], ["In", "4f", "1/3", "2/3", 0.1777], ["Bi", "4f", "1/3", "2/3", 0.6162]], "relaxed_in": "r²SCAN+rVV10", "starting_structure": "a calculated one, made by putting other elements into a structure from the Materials Project or the Crystallography Open Database and relaxing it with the learned potential PET-OMat"}, "values": {"filled_shells": {"Ba 5p": {"electrons_per_atom": 6.0, "centre_eV": -14.46, "lower_mark_eV": -14.6, "upper_mark_eV": -14.0}, "In 5s": {"electrons_per_atom": 1.2, "centre_eV": -5.81, "lower_mark_eV": -8.9, "upper_mark_eV": -3.2}, "In 5p": {"electrons_per_atom": 1.8, "centre_eV": null, "lower_mark_eV": null, "upper_mark_eV": -1.4}, "Bi 6s": {"electrons_per_atom": 1.7, "centre_eV": -11.12, "lower_mark_eV": -12.0, "upper_mark_eV": -8.8}, "Bi 6p": {"electrons_per_atom": 3.9, "centre_eV": -2.49, "lower_mark_eV": -5.6, "upper_mark_eV": -1.3}}, "states_at_the_fermi_level_per_eV_per_atom": 0.008, "mean_states_per_eV_per_atom_in_ranges_from_the_fermi_level": {"−1.5 to 0 eV": 0.26, "−0.3 to 0 eV": 0.022, "0 to 0.3 eV": 0.016, "0 to 1.5 eV": 0.48}, "shares_at_the_fermi_level_percent": {"Bi 6p": 57, "In 5s": 14, "Ba 5d": 9, "In 5p": 9, "Bi 6s": 5, "the rest": 5}, "states_at_the_fermi_level_per_eV_per_atom_of_its_element": {"Ba 5d": 0.004, "In 5s": 0.003, "In 5p": 0.002, "Bi 6s": 0.001, "Bi 6p": 0.011}}, "ground_state": {"method": "r²SCAN+rVV10", "program": "our DFT code", "energy_above_hull_meV_per_atom": 14, "magnetic_order": "none"}, "notes_on_the_results": {"notes": ["Part of In 5p lies far down, among the s bands, which pull its lower mark down to −10.5 eV, and can pull its centre too, which comes out at −3.45 eV, so neither is given as a value.", "Within 1.5 eV of the Fermi level the density of states, per eV and atom and averaged over about 0.1 eV, is highest (1.22) at +1.00 eV. It stays above half of that from +0.78 to +1.28 eV. Within 1.5 eV of the Fermi level it is lowest (0.003) at +0.05 eV.", "The remaining notes are on the crystal's structure and ground state.", "The crystal lies 14 meV per atom above another structure of this formula, one built by analogy with a form of BaIn₂P₂, in space group P2_1/m.", "The ground state's bands, in r²SCAN+rVV10, touch or overlap only slightly, and that functional can close a real gap."]}, "run_times": {"this_property": ["Our DFT code, r²SCAN+rVV10 single point with density of states, 2 runs (10 atoms, 147 k-points, 1,024-point k-mesh for the density of states): 21 to 22 s each on 16 vCPUs (AMD EPYC).", "Of these, the runs added for the analysis of the shells (methods run: r²SCAN+rVV10) used 5.9 vCPU-minutes.", "Of these, the runs added for the analysis of the Fermi level (methods run: r²SCAN+rVV10) used 5.6 vCPU-minutes.", "A calculation may also rest on runs that weren't added for it."]}}